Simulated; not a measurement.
{"formula": "NaCeP2Se6", "space_group": "P2_1/c", "property": "formation and cohesive energy", "units": {"formation energy": "eV per atom", "cohesive energy": "eV per atom"}, "notes": ["The measured volume is a single paper's, mostly at room temperature, and other papers' can differ from it by 1 or 2%.", "These energies are for 0 K, without zero-point motion, and without spin–orbit coupling unless their method names it.", "The starting structure is a measured one from the Crystallography Open Database, with 40 atoms in the primitive cell.", "Each ground state has the lowest of a few collinear magnetic orders, which needn't be the real crystal's.", "A method without structure_from relaxed the crystal itself. Its time sums all of its runs on this crystal, with any search of magnetic orders. A method with structure_from starts from that ground state, whose runs its time leaves out, and so does one with relaxed_again_from, which then relaxes the crystal by its own method. Runs on elements and free atoms, which many crystals share, are mostly left out too. Machines differ, so like runs' times can differ severalfold. K-points are counted before symmetry."], "notes_on_several_methods": [{"methods": ["LDA", "AM05", "PBEsol"], "note": "The ground state's runs didn't search the filling of the open d or f shell, so a state of lower energy, perhaps with a gap, may have been missed."}], "calculated": {"the local density approximation": [{"method": "LDA", "program": "our DFT code", "notes": ["Its PAW files were made for PBE, and in tests two programs' LDA formation energies typically differed by 0.01 eV per atom, and by 0.02 in oxides."], "values": {"formation energy": -0.712}, "volume_above_measured_percent": -7.5, "magnetic_order": "ferromagnetic, undecided", "vCPU_hours": 119, "longest_run": "Our DFT code, LDA single point (80 atoms, 24 k-points, spin-polarised, light settings): 35 min on 32 vCPUs (AMD EPYC)"}], "GGAs": [{"method": "AM05", "program": "VASP 6.6.1", "values": {"formation energy": -0.732}, "volume_above_measured_percent": 0.2, "magnetic_order": "ferromagnetic, undecided"}, {"method": "BLYP", "program": "our DFT code", "values": {"formation energy": -0.762}, "volume_above_measured_percent": 13.8, "magnetic_order": "ferromagnetic, undecided", "vCPU_hours": 70, "longest_run": "Our DFT code, BLYP relaxation (40 atoms, 24 k-points, spin-polarised, 11 steps): 22 min on 16 vCPUs (Intel Xeon)"}, {"method": "PBE", "program": "VASP 6.6.1", "values": {"formation energy": -0.758}, "volume_above_measured_percent": 4.3, "magnetic_order": "ferromagnetic, undecided"}, {"method": "PBE", "program": "our DFT code", "values": {"formation energy": -0.76}, "volume_above_measured_percent": 4.4, "magnetic_order": "ferrimagnetic, undecided", "vCPU_hours": 199, "longest_run": "Our DFT code, PBE single point with band energies (40 atoms, 48 k-points, bands at 51 k-points, spin-polarised): 43 min on 16 vCPUs (AMD EPYC)", "notes_on_the_results": {"notes": ["Its ground state is ferrimagnetic by opposed spins, unequal in size or number, on sites that are all alike in the starting structure."]}}, {"method": "PBEsol", "program": "our DFT code", "values": {"formation energy": -0.729}, "volume_above_measured_percent": -3.0, "magnetic_order": "ferromagnetic, undecided", "vCPU_hours": 463, "longest_run": "Our DFT code, PBEsol single point (80 atoms, 60 k-points, spin-polarised): 2.1 h on 32 vCPUs (Intel Xeon)"}, {"method": "PBEsol", "program": "VASP 6.6.1", "values": {"formation energy": -0.725}, "volume_above_measured_percent": -1.8, "magnetic_order": "ferromagnetic, undecided"}, {"method": "revPBE", "program": "our DFT code", "values": {"formation energy": -0.728}, "volume_above_measured_percent": 10.7, "magnetic_order": "ferromagnetic, undecided", "vCPU_hours": 218, "longest_run": "Our DFT code, revPBE relaxation (40 atoms, 24 k-points, spin-polarised, 11 steps): 58 min on 16 vCPUs (AMD EPYC)"}, {"method": "RPBE", "program": "our DFT code", "values": {"formation energy": -0.72}, "volume_above_measured_percent": 12.2, "magnetic_order": "ferromagnetic, undecided", "vCPU_hours": 196, "longest_run": "Our DFT code, RPBE single point (80 atoms, 6 k-points, spin-polarised, light settings): 43 min on 16 vCPUs (Intel Xeon)"}], "GGAs with dispersion forces": [{"method": "BEEF-vdW", "program": "VASP 6.6.1", "values": {"formation energy": -0.783}, "volume_above_measured_percent": 5.2, "magnetic_order": "ferromagnetic, undecided"}, {"method": "optB86b-vdW", "program": "VASP 6.6.1", "values": {"formation energy": -0.745}, "volume_above_measured_percent": -1.3, "magnetic_order": "ferromagnetic, undecided"}, {"method": "optB88-vdW", "program": "VASP 6.6.1", "values": {"formation energy": -0.767}, "volume_above_measured_percent": 0.7, "magnetic_order": "ferromagnetic, undecided"}, {"method": "PBE+D3", "program": "our DFT code", "values": {"formation energy": -0.751}, "volume_above_measured_percent": -4.1, "magnetic_order": "ferromagnetic, undecided", "vCPU_hours": 185, "longest_run": "Our DFT code, PBE+D3 relaxation (40 atoms, 24 k-points, spin-polarised, 8 steps): 59 min on 16 vCPUs (AMD EPYC)"}, {"method": "rev-vdW-DF2", "program": "VASP 6.6.1", "values": {"formation energy": -0.74}, "volume_above_measured_percent": -1.0, "magnetic_order": "ferromagnetic, undecided"}, {"method": "revPBE+D3", "program": "our DFT code", "values": {"formation energy": -0.751}, "volume_above_measured_percent": -6.7, "magnetic_order": "ferromagnetic, undecided", "vCPU_hours": 324, "longest_run": "Our DFT code, revPBE+D3 single point (80 atoms, 24 k-points, spin-polarised): 1.9 h on 32 vCPUs (Intel Xeon)"}, {"method": "rVV10", "program": "VASP 6.6.1", "values": {"formation energy": -0.739}, "volume_above_measured_percent": 2.2, "magnetic_order": "antiferromagnetic"}, {"method": "vdW-DF-cx", "program": "VASP 6.6.1", "values": {"formation energy": -0.732}, "volume_above_measured_percent": -2.7, "magnetic_order": "ferromagnetic, undecided"}, {"method": "vdW-DF3-opt2", "program": "VASP 6.6.1", "values": {"formation energy": -0.734}, "volume_above_measured_percent": -2.0, "magnetic_order": "ferromagnetic, undecided"}], "meta-GGAs": [{"method": "MS2", "program": "VASP 6.6.1", "values": {"formation energy": -0.839}, "volume_above_measured_percent": 1.2, "magnetic_order": "ferromagnetic, undecided"}, {"method": "revTPSS", "program": "VASP 6.6.1", "notes": ["In our tests this functional took one or more elements, which it isn't run on, to energies that seem too low by over 0.1 eV per atom. A compound could do the same."], "values": {"formation energy": -0.803}, "volume_above_measured_percent": 0.7, "magnetic_order": "ferromagnetic, undecided"}, {"method": "r²SCAN", "program": "our DFT code", "values": {"formation energy": -0.933, "cohesive energy": 3.63}, "volume_above_measured_percent": 2.1, "magnetic_order": "ferromagnetic, undecided", "vCPU_hours": 64, "longest_run": "Our DFT code, r²SCAN single point (80 atoms, 30 k-points, spin-polarised): 48 min on 16 vCPUs (AMD EPYC)"}, {"method": "r²SCAN", "program": "VASP 6.6.1", "values": {"formation energy": -0.92, "cohesive energy": 3.63}, "volume_above_measured_percent": 1.9, "magnetic_order": "ferromagnetic, undecided"}, {"method": "r²SCAN+D3", "program": "our DFT code", "values": {"formation energy": -0.933}, "volume_above_measured_percent": -1.5, "magnetic_order": "ferromagnetic, undecided", "vCPU_hours": 115, "longest_run": "Our DFT code, r²SCAN+D3 single point (160 atoms, 6 k-points, spin-polarised, light settings): 68 min on 32 vCPUs (AMD EPYC)"}, {"method": "r²SCAN+D4", "program": "our DFT code", "values": {"formation energy": -0.929}, "volume_above_measured_percent": -0.4, "magnetic_order": "ferromagnetic, undecided", "vCPU_hours": 94, "longest_run": "Our DFT code, r²SCAN+D4 single point with band energies, with its SCF unconverged (40 atoms, 48 k-points, bands at 27 k-points, spin-polarised): 33 min on 16 vCPUs (Intel Xeon)"}, {"method": "r²SCAN+rVV10", "program": "our DFT code", "values": {"formation energy": -0.923, "cohesive energy": 3.8}, "volume_above_measured_percent": -1.1, "magnetic_order": "ferromagnetic, undecided", "vCPU_hours": 72, "longest_run": "Our DFT code, r²SCAN+rVV10 single point, with its SCF unconverged (80 atoms, 8 k-points, spin-polarised, light settings): 22 min on 16 vCPUs (Intel Xeon)"}, {"method": "SCAN", "program": "VASP 6.6.1", "values": {"formation energy": -0.89}, "volume_above_measured_percent": 0.9, "magnetic_order": "antiferromagnetic, undecided"}], "hybrid functionals": [{"method": "HSE06", "program": "our DFT code", "notes": ["Elemental Ce has several states of the f electrons in HSE06, and we haven't checked that the lowest is found. So a formation energy is less sure than usual."], "values": {"formation energy": -0.929}, "volume_above_measured_percent": 4.0, "magnetic_order": "ferromagnetic", "vCPU_hours": 244, "longest_run": "Our DFT code, HSE06 relaxation (40 atoms, 2 k-points, spin-polarised, 10 steps): 5.2 h on 16 vCPUs (AMD EPYC)", "notes_on_the_results": {"notes": ["Its formation energy is from bcc Na (space group Im-3m), distorted fcc Ce (space group I4/mmm, ferromagnetic in the lowest state that our search found in HSE06), black P (space group Cmce; measured enthalpies usually start from red P or else from white P, which lies higher) and trigonal Se (space group P3_121)."]}}, {"method": "HSE06+D3", "program": "our DFT code", "notes": ["Elemental Ce has several states of the f electrons in HSE06+D3, and we haven't checked that the lowest is found. So a formation energy is less sure than usual."], "values": {"formation energy": -0.957}, "volume_above_measured_percent": -5.7, "magnetic_order": "ferromagnetic", "vCPU_hours": 264, "longest_run": "Our DFT code, HSE06+D3 relaxation (40 atoms, 2 k-points, spin-polarised, 7 steps): 4.1 h on 16 vCPUs (Intel Xeon)", "notes_on_the_results": {"notes": ["Its formation energy is from bcc Na (space group Im-3m), distorted fcc Ce (space group I4/mmm, ferromagnetic in the lowest state that our search found in HSE06+D3), black P (space group Cmce; measured enthalpies usually start from red P or else from white P, which lies higher) and trigonal Se (space group P3_121)."]}}, {"method": "PBE0", "program": "our DFT code", "notes": ["Elemental Ce has several states of the f electrons in PBE0, and we haven't checked that the lowest is found. So a formation energy is less sure than usual."], "values": {"formation energy": -0.942}, "volume_above_measured_percent": 3.8, "magnetic_order": "ferromagnetic", "vCPU_hours": 337, "longest_run": "Our DFT code, PBE0 relaxation (40 atoms, 2 k-points, spin-polarised, 10 steps): 5.4 h on 16 vCPUs (AMD EPYC)", "notes_on_the_results": {"notes": ["Its formation energy is from bcc Na (space group Im-3m), double hcp Ce (space group P6_3/mmc, ferromagnetic in the lowest state that our search found in PBE0; PBE0 puts this form 16 meV per atom lower than fcc Ce), black P (space group Cmce; measured enthalpies usually start from red P or else from white P, which lies higher) and trigonal Se (space group P3_121)."]}}, {"method": "r²SCAN0", "program": "our DFT code", "notes": ["Elemental Ce has several states of the f electrons in r²SCAN0, and we haven't checked that the lowest is found. So a formation energy is less sure than usual."], "values": {"formation energy": -1.039}, "volume_above_measured_percent": 2.2, "magnetic_order": "ferromagnetic", "vCPU_hours": 309, "longest_run": "Our DFT code, r²SCAN0 relaxation (40 atoms, 2 k-points, spin-polarised, 8 steps): 6.9 h on 16 vCPUs (Intel Xeon)", "notes_on_the_results": {"notes": ["Its formation energy is from bcc Na (space group Im-3m), distorted fcc Ce (space group I4/mmm, ferromagnetic in the lowest state that our search found in r²SCAN0), black P (space group Cmce; measured enthalpies usually start from red P or else from white P, which lies higher) and trigonal Se (space group P3_121)."]}}, {"method": "r²SCANh", "program": "our DFT code", "notes": ["Elemental Ce has several states of the f electrons in r²SCANh, and we haven't checked that the lowest is found. So a formation energy is less sure than usual."], "values": {"formation energy": -0.993}, "volume_above_measured_percent": 2.6, "magnetic_order": "ferromagnetic", "vCPU_hours": 178, "longest_run": "Our DFT code, r²SCANh relaxation (40 atoms, 2 k-points, spin-polarised, 8 steps): 3.0 h on 16 vCPUs (AMD EPYC)", "notes_on_the_results": {"notes": ["Its formation energy is from bcc Na (space group Im-3m), double hcp Ce (space group P6_3/mmc, ferrimagnetic in the lowest state that our search found in r²SCANh; r²SCANh puts this form 228 meV per atom lower than fcc Ce), black P (space group Cmce; measured enthalpies usually start from red P or else from white P, which lies higher) and trigonal Se (space group P3_121)."]}}]}, "without_a_value": [{"methods": ["HSEsol in our DFT code", "B3LYP in our DFT code"], "why": "It gave no result. It was stopped before it finished."}, {"methods": ["vdW-DF2 in VASP", "LAK in VASP"], "why": "It gave no result. The electrons settled in another state when the bands were calculated."}, {"methods": ["r²SCAN in ABINIT"], "why": "Our set-up doesn't run it."}, {"methods": ["r²SCAN-L in VASP", "OFR2 in VASP"], "why": "It gave no result. The electrons did not reach self-consistency."}], "notes_on_the_results": {"notes_on_several_methods": [{"methods": ["LDA", "AM05", "BLYP", "PBE", "PBEsol", "revPBE", "RPBE", "BEEF-vdW", "optB86b-vdW", "optB88-vdW", "PBE+D3", "rev-vdW-DF2", "revPBE+D3", "rVV10", "vdW-DF-cx", "vdW-DF3-opt2", "MS2", "revTPSS", "r²SCAN", "r²SCAN+D3", "r²SCAN+D4", "r²SCAN+rVV10", "SCAN"], "note": "Its formation energy is from bcc Na (space group Im-3m), fcc Ce (space group Fm-3m), black P (space group Cmce; measured enthalpies usually start from red P or else from white P, which lies higher) and trigonal Se (space group P3_121)."}]}}